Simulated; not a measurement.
{"formula": "BN", "space_group": "F-43m", "property": "a dopant's or impurity's charge states, levels and formation energy", "of": {"defect": "interstitial Li"}, "series": ["Guests between the atoms in BN (F-43m)", "Li between the atoms in different crystals"], "results": {"r²SCAN": {"method": {"name": "r²SCAN supercell at one k-point, searched from several starting structures in PBEsol, corrected for its size, and set against HSE06's band edges, with the energies of the states that are stable or nearly so from a larger supercell of 280 atoms", "program": "VASP 6.6.1 for the supercells and the alignment of the band edges, and our DFT code for the host's permittivities, gap in HSE06 and competing phases, with our own scripts for the search, the relaxations and the size correction", "known_error": "As it's run here, against 10 measured levels of interstitials (all in Si or Ge), this method was 0.08 eV off on average, or 7% of the gap (18% at worst), where guessing mid-gap is 27% off. Any that it didn't find in the gap (2) count as at its edge. That passed our mark. The tests of the method as it's run here weren't blind: the calculation, and our rules for which values count, were refined after results on those cases had been seen, though nothing was fitted to them. Formation energies were checked only for 8 interstitial 3d metals in Si, and were 0.43 eV (16%) from measured ones on average, and mostly too low.", "formation_energies": "They are VASP's, all lowered by 0.21 eV, which is our DFT code's difference from it on single points at a charge of +1, each with its own elements. That is because VASP's PAW files here are lighter."}, "values": {"host_band_gap_in_HSE06_eV": 5.79, "stable_charges": [1, 0], "transition_levels": [{"charges": "+1/0", "rests_on": "a hydrogen-like model with r²SCAN's band mass", "above_valence_band_eV": 5.68, "below_conduction_band_eV": 0.11, "kind": "shallow donor"}], "formation_energy_with_fermi_level_at_valence_band_top_eV": {"+1": 1.83, "0": 7.51}, "formation_energy_with_fermi_level_in_mid_gap_eV": 4.73, "growth_for_these_energies": {"favours_the_defect": "most", "chemical_potentials_from_elements_at_0_K_eV": {"Li": -0.26}, "in_equilibrium_with": ["solid LiB₃ from the Materials Project", "solid Li₃BN₂ from the Materials Project"]}}, "bader_charges": {"method": "Bader's partition of r²SCAN's density in our DFT code, on VASP's structures and spins, in units of e. They are usually much smaller than formal charges.", "by_the_cell's_charge": {"+1": {"guest": 0.81, "nearest_neighbours": [{"element": "B", "count": 6, "mean_charge": 2.23, "in_the_perfect_crystal": 2.26}, {"element": "N", "count": 4, "mean_charge": -2.22, "in_the_perfect_crystal": -2.26}]}}}, "second_code": {"method": "Our DFT code repeated the stable states in r²SCAN as single points on VASP's structures and spins, with its own PAW files and its own energies of the elements. It then searched each for a lower electronic state, with the spin free and the atoms held. The structures, the band edges, any change in a larger supercell and any hydrogen-like estimate are taken from the first calculation, so those aren't checked.", "formation_energy_from_the_elements_in_mid_gap": {"VASP_eV": 4.68, "dft_eV": 4.47, "difference_as_percent": -4.4}, "search_by_charge": {"+1": "It found no state more than 0.05 eV lower."}}}, "HSE06": {"method": {"name": "HSE06 supercell at one k-point, with the atoms relaxed from where r²SCAN left them after a search in PBEsol, and corrected for its size, with r²SCAN's changes of energy in a larger supercell of 280 atoms", "program": "Our DFT code, after the semilocal runs in VASP 6.6.1, with our own scripts for the search, the relaxations and the size correction", "known_error": "As it's run here, against 9 measured levels of interstitials (all in Si or Ge), this method was 0.13 eV off on average, or 12% of the gap (28% at worst), where guessing mid-gap is 26% off. Any that it didn't find in the gap (2) count as at its edge. That missed our pass mark, since it lacked over a fifth of the levels. It gave no value for 1 more. The tests of the method as it's run here weren't blind: the calculation, and our rules for which values count, were refined after results on those cases had been seen, though nothing was fitted to them."}, "values": {"host_band_gap_eV": 5.79, "stable_charges": [1, 0], "transition_levels": [{"charges": "+1/0", "rests_on": "a hydrogen-like model with r²SCAN's band mass", "above_valence_band_eV": 5.68, "below_conduction_band_eV": 0.11, "kind": "shallow donor"}]}}, "DD-RSH-CAM": {"method": {"name": "DD-RSH-CAM supercell at one k-point, with the atoms relaxed from where r²SCAN left them after a search in PBEsol, and corrected for its size, with r²SCAN's changes of energy in a larger supercell of 280 atoms", "program": "Our DFT code, after the semilocal runs in VASP 6.6.1, with our own scripts for the search, the relaxations and the size correction", "known_error": "As it's run here, against 9 measured levels of interstitials (all in Si or Ge), this method was 0.23 eV off on average, or 20% of the gap (54% at worst), and mostly too high, where guessing mid-gap is 26% off. Any that it didn't find in the gap (2) count as at its edge. That missed our pass mark, since it lacked over a fifth of the levels. It gave no value for 1 more. The tests of the method as it's run here weren't blind: the calculation, and our rules for which values count, were refined after results on those cases had been seen, though nothing was fitted to them."}, "values": {"host_band_gap_eV": 6.54, "stable_charges": [1, 0], "transition_levels": [{"charges": "+1/0", "rests_on": "a hydrogen-like model with r²SCAN's band mass", "above_valence_band_eV": 6.43, "below_conduction_band_eV": 0.11, "kind": "shallow donor"}]}}}, "agreement": "The functionals r²SCAN, HSE06 and DD-RSH-CAM agree that this defect can turn positive (a donor level), and that it is stable at a charge of +1 and 0. A level counts here however deep it is, and needn't dope the crystal. The one level that can be compared is (+1/0): r²SCAN, HSE06 and DD-RSH-CAM make it shallow by the same hydrogen-like model, and differ by under 1% of the gap. These results aren't independent: the hybrids start from r²SCAN's structures and spins, or from each other's, and try no other charge, and r²SCAN takes HSE06's band edges.", "formation_energy_from_the_elements_in_mid_gap": {"about": "The guest comes from its element at 0 K, and any atom that it replaces returns to its own, so no compound limits their chemical potentials. The Fermi level is in the middle of HSE06's gap, and each method has its own lowest charge there. The elements have r²SCAN's structures and magnetic orders in each method, but for weak moments and moves worth under 0.05 eV, and any change that r²SCAN found in a larger supercell is added in each. Unless it's noted otherwise, the r²SCAN and rev-vdW-DF2 values are VASP's, shifted by our DFT code's difference from it on single points in r²SCAN. The HSE06 value comes from the same code and supercells as its levels, with no dispersion forces. The rev-vdW-DF2 value comes from single points in VASP on r²SCAN's structures and spins, at each charge within 0.5 eV of the lowest in r²SCAN. HSE06's and rev-vdW-DF2's formation energies haven't been checked against measurements. The shift of VASP's values is 0.21 eV downwards.", "r²SCAN": {"program": "VASP, shifted towards our DFT code", "charge": 1, "energy_eV": 4.47}, "HSE06": {"program": "our DFT code", "charge": 1, "energy_eV": 4.53, "by_charge_with_fermi_level_at_valence_band_top_eV": {"+1": 1.64}}, "rev-vdW-DF2": {"program": "VASP, shifted towards our DFT code", "charge": 1, "energy_eV": 4.59}, "agreement": {"on_the_sign": "they agree", "spread_eV": 0.12, "spread_as_percent_of_the_mean_size": 3}}, "explaining_quantities": {"about": "These are for the first supercell, and the charges that came out stable, except those whose energy is only an estimate. Each functional relaxes from the last one's structure, and stops once it's predicted to gain under 8 meV more (16 in r²SCAN, after its first step), so distances may be a few hundredths of an Å off its own minimum, or still the last one's. One k-point can split bonds that should be equal, by as much as 6% for a soft centre in a narrow gap, and so a splitting of that size doesn't show a real distortion. A guest's move off its site may be false too. Orbitals are Kohn–Sham ones at the supercell's one k-point, which misses the band edges, and count from that functional's own valence-band top with no correction for the cell's charge, so they aren't transition levels. The nearest atoms needn't all be bonded.", "host_band_edges_on_r²SCAN's_structure_with_the_mean_potentials_aligned": {"r²SCAN": {"valence_band_top_eV": 0.0, "conduction_band_bottom_eV": 4.98}, "HSE06": {"valence_band_top_eV": -0.7, "conduction_band_bottom_eV": 5.09}}, "host_static_permittivity_in_r²SCAN_principal_values": [6.9, 6.9, 6.9], "r²SCAN": {"moments_and_shares": "within VASP's atomic spheres", "by_charge": {"+1": {"no_atom_moved_in_this_functional": true, "nearest_atoms_Å": {"N": [1.62, 1.62, 1.62, 1.62], "B": [1.89, 1.9, 1.9, 1.9, 1.89, 1.9]}, "largest_move_of_a_host_atom_Å": 0.09, "the_cell's_moment_μB": 0, "highest_filled_orbital": {"eV": -0.22, "percent_on_the_guest": 0}, "lowest_empty_orbital": {"eV": 5.55, "percent_on_the_guest": 1}}}}, "HSE06": {"moments_and_shares": "Hirshfeld's and Voronoi's, in our DFT code", "by_charge": {"+1": {"nearest_atoms_Å": {"N": [1.61, 1.61, 1.61, 1.61], "B": [1.89, 1.9, 1.9, 1.9, 1.9, 1.9]}, "largest_move_of_a_host_atom_Å": 0.09, "the_cell's_moment_μB": 0, "highest_filled_orbital": {"eV": -0.25, "percent_on_the_guest": 0}, "lowest_empty_orbital": {"eV": 6.39, "percent_on_the_guest": 1}}}}, "DD-RSH-CAM": {"moments_and_shares": "Hirshfeld's and Voronoi's, in our DFT code", "by_charge": {"+1": {"nearest_atoms_Å": {"N": [1.61, 1.61, 1.61, 1.61], "B": [1.89, 1.89, 1.89, 1.89, 1.89, 1.9]}, "largest_move_of_a_host_atom_Å": 0.09, "the_cell's_moment_μB": 0, "highest_filled_orbital": {"eV": -0.27, "percent_on_the_guest": 0}, "lowest_empty_orbital": {"eV": 7.17, "percent_on_the_guest": 1}}}}}, "structure": {"host": {"relaxed_in": "r²SCAN", "relaxed_by": "our DFT code", "cell": {"a": 3.61}, "sites": [["B", "4a", 0, 0, 0], ["N", "4c", 0.25, 0.25, 0.25]], "starting_structure": "a measured one from the Crystallography Open Database"}, "defect_in_r²SCAN": {"supercell_vectors_Å": [[-7.219, 0.0, 7.219], [0.0, 7.219, 7.219], [-7.219, 7.219, 0.0]], "the_16_nearest_atoms_from_the_guest_by_charge_Å": {"+1": [["N", -0.93, -0.93, -0.94], ["N", 0.93, 0.94, -0.94], ["N", -0.94, 0.94, 0.94], ["N", 0.94, -0.94, 0.94], ["B", 1.89, 0.0, 0.0], ["B", -1.9, 0.0, 0.0], ["B", 0.0, -1.9, 0.0], ["B", 0.0, 1.9, 0.0], ["B", 0.0, 0.0, -1.89], ["B", 0.0, 0.0, 1.9], ["N", 0.91, 0.91, 2.72], ["N", 2.72, 0.91, 0.91], ["N", 2.72, -0.91, -0.91], ["N", -2.72, 0.91, -0.91], ["N", 0.91, -2.72, -0.91], ["N", -2.72, -0.91, 0.91]]}}}, "notes": {"on all the methods": ["Charges from +1 to −1 were calculated, in a supercell of 128 atoms whose images lie 10.2 Å apart. There, at one mean-value k-point, away from Γ, VASP relaxed 18 defect structures with PBEsol, and then, with r²SCAN, the best at each charge that the defect held. A relaxation stops, often at its first step in the second functional, once it is predicted to gain under 4 meV more in the first or 8 meV in the second (16 after its first step), and that gain is counted. One that runs out of steps may have up to 50 meV left. The size correction (after Kumagai and Oba) uses a static permittivity of 6.9. Of the structures in PBEsol, 12 began from random places, at a charge of +1. Where PBEsol left other forms near the best there, the lowest few were relaxed in r²SCAN too. That stage found no clearly lower state that is counted.", "Only its likeliest places and some random ones were calculated, so a lower one may have been missed.", "A guest that takes a host atom's site, and leaves that atom between the others, can count as this defect too, but the search often misses such forms. The values aren't compared with those of the two as separate defects, which may cost less.", "Only the nearest neighbours are listed, so longer bonds may be left out.", "Every value leaves out spin–orbit coupling, which in r²SCAN hardly changes the host's gap.", "The host was relaxed with its symmetry kept. On a coarser k-mesh that both codes took, VASP's gap with the supercell's PAW files differs from our DFT code's in HSE06 by −0.008 eV (−0.1%), and in DD-RSH-CAM by −0.005 eV (−0.1%).", "DD-RSH-CAM's share of exact exchange comes from the electronic permittivity in r²SCAN, and wasn't made self-consistent. Fitted to the screening in the random-phase approximation on r²SCAN's bands, its inverse range is 1.65 Å⁻¹.", "The search can still miss a lower structure. In 91 settled defects of a random sample, twelve further random starting structures at each charge that they held lowered the least energy at some Fermi level by over 0.1 eV in 11, in r²SCAN's first supercell. The median of those falls was 0.4 eV (17% of the gap), and the largest 1.9 eV. Counting unstable charges too, 27 of 424 states fell by over 0.1 eV. This record's values include no such further random structures.", "To scale any error here, 0.1 eV is 1.7% of this crystal's gap in HSE06. The tests and other runs of ours that the methods' notes cite mostly used earlier builds of the programs."], "on r²SCAN": ["Aligned by the mean electrostatic potential, HSE06's valence-band top lies 0.70 eV below r²SCAN's, and its conduction-band bottom 0.11 eV above r²SCAN's, whose gap is 4.98 eV with the supercell's settings. Unless it is said below, a deep level stays put while those edges move, so its depth changes by that edge's shift.", "With r²SCAN, VASP also relaxed the states that are stable or nearly so in a larger supercell, of 280 atoms whose images lie 13.0 Å apart, and corrected them likewise. That changed their energies by −0.02 eV at +1. The results include those changes, while the structures are the first cell's. Any other charge takes the change of the nearest one that was repeated. Counting from the valence-band top, the first cell alone gave (+1/0) shallow, about 0.11 eV from the conduction-band bottom by a hydrogen-like model.", "The level (+1/0) is shallow: no deeper state of its electron was found by a search that began in PBEsol, and a hydrogen-like model with a calculated band mass of 0.38 free-electron masses binds it by roughly 0.11 eV.", "At a charge of +1, it has 4 N at 1.62 Å and 6 B at 1.90 Å.", "From its element at 0 K, whatever else that would form, it costs 0.26 eV less.", "N₂ is taken as no richer than at 1000 K and 1 bar, and all else is at 0 K.", "HSE06 often makes so wide a gap too narrow, by a few tenths of an eV or, in the widest, by over 2 eV, so levels may lie further from one edge or both than is given, and one just inside the true gap may be missed. The edges' error also passes into the formation energies of charged states, and of those with a shallow or localised carrier.", "The chemical potentials rest on energies at 0 K in r²SCAN, by our DFT code, of the elements, the host and any competing phases, each relaxed within its symmetry and searched for lower magnetic states in small cells. Those phases were picked from lists of known and predicted crystals by earlier calculations and learned potentials' estimates, so one may have been missed. Unmeasured cells that seem to be only the host with a little of the guest weren't counted.", "The potentials depend on a compound of which our lists have no measured structure. If it isn't really so stable, the defect would usually cost less."], "on HSE06": ["Our DFT code then relaxed the perfect cell and two of the defect's structures in HSE06, on the same lattice. The perfect cell's atoms hardly moved. The valence-band top is the perfect cell's highest level, moved by HSE06's step from its k-point to the true top, and the gap of 5.8 eV is HSE06's by our DFT code.", "At each structure's end our DFT code searched for a lower electronic state, with the net spin free. The atoms were held in that search, so it can miss a state that is lower only once they have moved. For the states that count it found none more than 0.03 eV lower.", "With r²SCAN, VASP also relaxed the states that are stable or nearly so in a larger supercell, of 280 atoms whose images lie 13.0 Å apart, and corrected them likewise. That changed their energies by −0.02 eV at +1. HSE06 wasn't run in that cell, and its energies at those charges are given the same changes. Any other charge takes the change of the nearest one that was repeated.", "As the Fermi level rises through the gap, the defect's charge goes from +1 to 0. (+1/0) is shallow: no deeper state of its electron was found, and a hydrogen-like model with a calculated band mass of 0.38 free-electron masses binds it by roughly 0.11 eV. No negative state was found to be stable in the gap.", "Counting from the valence-band top, the study from r²SCAN's energies, in the same gap, has (+1/0) shallow, about 0.11 eV from the conduction-band bottom by a hydrogen-like model.", "At a charge of +1, it has 4 N at 1.61 Å and 6 B at 1.90 Å.", "In HSE06 some of the charge is in a band at a charge of 0, so that state is left out.", "The defect's own relaxation in HSE06 gained 0.01 eV at +1.", "These further numbers aren't settled. A state at a charge of 0 isn't counted, since some of the charge is in a band. If it is counted, then by HSE06's own states, at +1 and 0, (+1/0) lies 0.21 eV inside the conduction band. The energy of so spread an electron depends on the cell. At its one k-point, the perfect crystal's lowest empty level lies 0.76 eV above the conduction-band bottom, and the electron gains up to 0.17 eV by exchange with itself.", "A shallow level's depth isn't the hybrid's own, since the model takes the mass and permittivity that the study in r²SCAN used. HSE06 often makes so wide a gap too narrow, by a few tenths of an eV or, in the widest, by over 2 eV, so levels may lie further from one edge or both than is given, and one just inside the true gap may be missed."], "on DD-RSH-CAM": ["Our DFT code then relaxed the perfect cell and two of the defect's structures in DD-RSH-CAM, on the same lattice. The perfect cell's atoms hardly moved. The valence-band top is the perfect cell's highest level, moved by DD-RSH-CAM's step from its k-point to the true top, and the gap of 6.5 eV is DD-RSH-CAM's by our DFT code. DD-RSH-CAM's share of exact exchange falls from 100% at short range to 22% at long range, which is the inverse of the crystal's electronic permittivity, and is half way between at 0.3 Å.", "At each structure's end our DFT code searched for a lower electronic state, with the net spin free. The atoms were held in that search, so it can miss a state that is lower only once they have moved. For the states that count it found none more than 0.03 eV lower.", "With r²SCAN, VASP also relaxed the states that are stable or nearly so in a larger supercell, of 280 atoms whose images lie 13.0 Å apart, and corrected them likewise. That changed their energies by −0.02 eV at +1. DD-RSH-CAM wasn't run in that cell, and its energies at those charges are given the same changes. Any other charge takes the change of the nearest one that was repeated.", "As the Fermi level rises through the gap, the defect's charge goes from +1 to 0. (+1/0) is shallow: no deeper state of its electron was found, and a hydrogen-like model with a calculated band mass of 0.38 free-electron masses binds it by roughly 0.11 eV. No negative state was found to be stable in the gap.", "Counting from the valence-band top, the study from r²SCAN's energies, in HSE06's gap of 5.8 eV, has (+1/0) shallow, about 0.11 eV from the conduction-band bottom by a hydrogen-like model.", "At a charge of +1, it has 4 N at 1.61 Å and 6 B at 1.89 Å.", "In DD-RSH-CAM some of the charge is in a band at a charge of 0, so that state is left out.", "The defect's own relaxation in DD-RSH-CAM gained 0.01 eV at +1.", "These further numbers aren't settled. A state at a charge of 0 isn't counted, since some of the charge is in a band. If it is counted, then by DD-RSH-CAM's own states, at +1 and 0, (+1/0) lies 0.04 eV below the conduction-band bottom. The energy of so spread an electron depends on the cell. At its one k-point, the perfect crystal's lowest empty level lies 0.79 eV above the conduction-band bottom, and the electron gains up to 0.44 eV by exchange with itself.", "A shallow level's depth isn't the hybrid's own, since the model takes the mass and permittivity that the study in r²SCAN used."]}, "run_times": ["HSE06 single point, with a search for lower states, in our DFT code (128 atoms): 197 s on 8 vCPUs (AMD EPYC).", "HSE06 relaxation, with a search for lower states, in our DFT code, 3 runs (128 to 129 atoms): 89 to 920 s each on 8 vCPUs (AMD EPYC, Intel Xeon).", "HSE06 band edges of the host in our DFT code (2 atoms): 5 s on 16 vCPUs (AMD EPYC).", "DD-RSH-CAM single point, with a search for lower states, in our DFT code (128 atoms): 286 s on 8 vCPUs (Intel Xeon).", "DD-RSH-CAM relaxation, with a search for lower states, in our DFT code, 3 runs (128 to 129 atoms): 183 to 659 s each on 8 vCPUs (AMD EPYC, Intel Xeon).", "DD-RSH-CAM band edges of the host in our DFT code (2 atoms): 8 s on 16 vCPUs (AMD EPYC).", "HSE06 single point of a reference in our DFT code (1 atoms): 15 s on 8 vCPUs (Intel Xeon).", "r²SCAN single point, with a search for lower states, in our DFT code, 2 runs (128 to 129 atoms): 66 to 142 s each on 8 vCPUs (Intel Xeon).", "r²SCAN single point of a reference in our DFT code (1 atoms): 6 s on 8 vCPUs (Intel Xeon)."]}